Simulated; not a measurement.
{"reaction": "BMe2(NHiPr) → BMe2(NH2) + propene", "what": "Loss of an alkene from NHiPr in (isopropylamino)dimethylborane, in the gas", "ligands": {"Me": "methyl", "NHiPr": "isopropylamido", "NH2": "amido"}, "about": "Each species is calculated as one uncharged molecule in vacuum, in its lowest form found, whatever its form in a real solid, liquid or vapour. Molecules are chosen to fill series, and some have never been made.", "series": ["Loss of an alkene from NHiPr in MMe2(NHiPr), in the gas", "Loss of an alkene from X in BMe2X, in the gas"], "method": {"program": "The DFT code, in Gaussian basis sets, with all electrons and scalar relativity (X2C).", "structures": "Shapes, conformers and spins were searched with the learned potential OrbMol-v2. The lowest few of each spin were then relaxed in PBE0-D3(BJ), which also gave the harmonic vibrations. That used x2c-TZVPPall on C and H, and the energies' basis on other atoms.", "energies": "Single points on those structures, each with a search for lower electronic states, in x2c-TZVPPall (quadruple zeta from K on) with added diffuse functions, and with no counterpoise correction. Open shells are unrestricted, and so is a singlet where that lowers it. Each species has the spin that is lowest in ωB97M-V, which is the main method. ωB97M(2) is a double hybrid.", "CCSD(T)": "On restricted Hartree–Fock orbitals, in x2c-TZVPPall, plus MP2's change on going to x2c-QZVPPall with added diffuse functions. Hf to Hg instead have cc-pwCVTZ-PP and cc-pwCVQZ-PP, with core potentials. The valence is correlated, with any shells just under it, and the rest is frozen. It isn't extrapolated to a complete basis.", "thermal_terms": "An ideal gas at 1 bar, of rigid rotors with PBE0-D3(BJ)'s unscaled harmonic vibrations. The entropy of modes under about 100 cm⁻¹ is damped by Grimme's formula. Only one conformer counts, so entropies and free energies of floppy molecules are rough. All the methods share these terms, and the spin–orbit shift.", "charges_and_bond_orders": "Intrinsic charges and spin populations come from the DFT code's own form of intrinsic atomic orbitals, and bond orders are Wiberg–Mayer indices in similar orbitals.", "spin_orbit_coupling": "Only degenerate radicals' first-order lowering is counted, from their PBE0 orbitals, or for a free atom from the DFT code's built-in PBE atom."}, "check_against_measurements": "This kind of step is unchecked, as the check had no such case. On 16 measured enthalpies of reductive elimination (of H2, CH4, SiH4 or a halogen, mostly from groups 13 and 14), ωB97M-V is off by a mean of 11 kJ/mol (3.7%), and passes the marks that were set beforehand.", "check_of_the_search": "Of 139 random reactions that were searched again, with 2.5 times the effort and other random starts, 0 of 263 species and 2 of 32 saddles came out over 4 kJ/mol lower. The largest fall in a barrier was 41 kJ/mol (13%). The reaction enthalpies moved by a mean of 0.1 kJ/mol (0.04%). That leaves out 1 whose repeat hadn't ended.", "products_less_reactants": {"enthalpy_at_298_K_kJ_per_mol": {"ωB97M-V": 69.5, "PBE0-D3(BJ)": 79.3, "r²SCAN-D4": 71.0, "ωB97M(2)": 72.2, "CCSD(T)": 68.5}, "agreement": "The 5 values agree on its sign. They span 11 kJ/mol, or 16% of ωB97M-V's.", "its_parts_kJ_per_mol": {"ωB97M-V electronic energy": 79.7, "spin–orbit shift": 0.0, "PBE0-D3(BJ) zero-point energy": -12.7, "heating to 298 K": 2.5}, "PBE0-D3(BJ)_entropy_at_298_K_J_per_mol_K": 171, "ωB97M-V_Gibbs_energy_at_1_bar_kJ_per_mol": {"298 K": 19, "500 K": -17, "700 K": -53}, "D3(BJ)_dispersion's_part_of_PBE0's_value_kJ_per_mol": 11.6}, "barrier": {"path": "One step, in the reactant's spin, in which a hydrogen moves from the alkyl group's second carbon to the ligand's donor atom, whose bond to that group breaks. No other mechanism was searched, and one may be faster.", "search": "It's the lowest found in 24 tries with the learned potential OrbMol-v2, refined in PBE0-D3(BJ). Only the potential's own saddle, which lies close by, was followed downhill to both sides.", "check_against_measurements": "This kind of step is unchecked, as the check had no such case. A check on 9 measured activation energies (of β-hydride elimination from alkyls of B, Al and Ga, and of the decay of SiH4, Si2H6 and GeH4) missed its marks, as only 5 gave a saddle in PBE0. With ωB97M-V added for such saddles, 9 of the same cases give one, and ωB97M-V is off by a mean of 10 kJ/mol (6.3%), and most on Si2H6, whose saddle lies under its products. Its changes between like molecules are 83% off, and too few are clear for a verdict.", "from_the_separate_reactants_to_the_saddle_without_tunnelling": {"enthalpy_at_298_K_kJ_per_mol": {"ωB97M-V": 349.2, "PBE0-D3(BJ)": 341.1, "r²SCAN-D4": 325.3, "ωB97M(2)": 354.8, "CCSD(T)": 354.8}, "agreement": "The 5 values agree on its sign. They span 29 kJ/mol, or 8% of ωB97M-V's.", "its_parts_kJ_per_mol": {"ωB97M-V electronic energy": 373.8, "spin–orbit shift": 0.0, "PBE0-D3(BJ) zero-point energy": -25.8, "heating to 298 K": 1.2}, "PBE0-D3(BJ)_entropy_at_298_K_J_per_mol_K": 13, "ωB97M-V_Gibbs_energy_at_1_bar_kJ_per_mol": {"298 K": 345, "500 K": 343, "700 K": 340}, "D3(BJ)_dispersion's_part_of_PBE0's_value_kJ_per_mol": -0.7}, "saddle_in_PBE0-D3(BJ)": {"imaginary_wavenumber_cm⁻¹": 2206, "breaking": [{"bond": "C–H", "length_Å": 1.438, "order": 0.36}, {"bond": "N–C", "length_Å": 1.965, "order": 0.44}], "forming": [{"bond": "N–H", "length_Å": 1.312, "order": 0.37}], "moving_hydrogen's_intrinsic_charge_e": 0.33, "centre's_intrinsic_charge_e": 0.39, "atoms_Å": "B 0.000 0.000 0.000; C -0.599 -1.146 0.907; H -0.414 -2.112 0.420; H -1.684 -1.067 1.009; H -0.163 -1.206 1.906; C -0.881 0.601 -1.162; H -1.698 1.187 -0.724; H -0.341 1.253 -1.852; H -1.368 -0.189 -1.741; C 3.878 -0.297 0.557; C 2.634 -0.499 1.350; C 2.414 0.210 2.561; N 1.318 0.479 0.267; H 3.783 -0.638 -0.473; H 4.182 0.751 0.568; H 4.675 -0.870 1.042; H 2.144 -1.457 1.211; H 1.817 -0.259 3.333; H 3.189 0.892 2.892; H 1.584 0.756 1.521; H 1.716 1.128 -0.404"}}, "rates": {"method": "Transition-state theory for this one path, with no tunnelling or recrossing. It's capped where the step or its reverse would outrun the collisions of hard spheres 5 Å across. It's the forward rate alone, in the high-pressure limit, so a small molecule at a reactor's pressure can be far slower, and a surface far faster. The rates aren't checked against measurements, and an error of 10 kJ/mol changes one 8-fold at 300 °C. The methods share their entropies, whose error can be tenfold too, and isn't in the spread.", "200 °C": {"log10_of_the_rate_per_s": {"ωB97M-V": -24.9, "PBE0-D3(BJ)": -24.0, "r²SCAN-D4": -22.3, "ωB97M(2)": -25.5, "CCSD(T)": -25.5}, "spread_across_methods_in_powers_of_ten": 3.3, "in_ωB97M-V": {"set_by": "the saddle", "ΔH_kJ_per_mol": 350, "log10_of_the_prefactor_of_exp(−ΔH/RT)_per_s": 13.8}}, "300 °C": {"log10_of_the_rate_per_s": {"ωB97M-V": -18.1, "PBE0-D3(BJ)": -17.3, "r²SCAN-D4": -15.9, "ωB97M(2)": -18.6, "CCSD(T)": -18.6}, "spread_across_methods_in_powers_of_ten": 2.7, "in_ωB97M-V": {"set_by": "the saddle", "ΔH_kJ_per_mol": 351, "log10_of_the_prefactor_of_exp(−ΔH/RT)_per_s": 13.9}}, "400 °C": {"log10_of_the_rate_per_s": {"ωB97M-V": -13.3, "PBE0-D3(BJ)": -12.6, "r²SCAN-D4": -11.4, "ωB97M(2)": -13.7, "CCSD(T)": -13.7}, "spread_across_methods_in_powers_of_ten": 2.3, "in_ωB97M-V": {"set_by": "the saddle", "ΔH_kJ_per_mol": 352, "log10_of_the_prefactor_of_exp(−ΔH/RT)_per_s": 14.0}}}, "species": [{"species": "BMe2(NHiPr)", "name": "(isopropylamino)dimethylborane", "formula": "C5H14BN", "spin": "singlet", "starts_relaxed": {"by the learned potential": 32, "by DFT, until clearly higher": 2}, "in_PBE0-D3(BJ)": {"bonds_to_the_centre": [{"ligand": "Me", "count": 2, "distances_Å": {"B–C": 1.583}, "bond_order": 0.99, "relaxed_force_constant_N_per_m": 356, "ligand's_intrinsic_charge_e": -0.16}, {"ligand": "NHiPr", "count": 1, "distances_Å": {"B–N": 1.399}, "bond_order": 1.37, "relaxed_force_constant_N_per_m": 632, "ligand's_intrinsic_charge_e": -0.02}], "angles_degrees": {"C–B–C": [121], "C–B–N": [119, 121]}, "centre's_charge_e": {"intrinsic": 0.34, "Bader": 2.06}, "dipole_moment_D": 1.33, "highest_filled_level_eV": -7.3, "orbital_gap_eV": 7.06, "zero_point_energy_kJ_per_mol": 497.6, "entropy_at_298_K_J_per_mol_K": 401, "strongest_harmonic_infrared_bands_[cm⁻¹,km/mol]": [[644, 55], [1353, 71], [1380, 84], [1543, 217], [3121, 92]], "atoms_Å": "B 0.000 0.000 0.000; C -0.551 -1.396 0.504; H -1.610 -1.529 0.277; H -0.433 -1.510 1.587; H -0.012 -2.233 0.049; C -0.950 1.024 -0.733; H -1.800 1.281 -0.092; H -0.465 1.955 -1.036; H -1.385 0.566 -1.627; C 3.495 -0.758 -0.156; C 2.391 -0.420 0.835; C 2.940 0.317 2.048; N 1.341 0.348 0.197; H 3.096 -1.309 -1.007; H 3.963 0.156 -0.534; H 4.275 -1.360 0.315; H 1.935 -1.352 1.175; H 3.713 -0.270 2.548; H 3.387 1.269 1.747; H 2.146 0.529 2.765; H 1.656 1.246 -0.139"}}, {"species": "BMe2(NH2)", "name": "aminodimethylborane", "formula": "C2H8BN", "spin": "singlet", "starts_relaxed": {"by the learned potential": 24, "by DFT, until clearly higher": 1}, "in_PBE0-D3(BJ)": {"bonds_to_the_centre": [{"ligand": "Me", "count": 2, "distances_Å": {"B–C": 1.577}, "bond_order": 1.0, "relaxed_force_constant_N_per_m": 364, "ligand's_intrinsic_charge_e": -0.16}, {"ligand": "NH2", "count": 1, "distances_Å": {"B–N": 1.399}, "bond_order": 1.38, "relaxed_force_constant_N_per_m": 637, "ligand's_intrinsic_charge_e": -0.05}], "angles_degrees": {"C–B–C": [121], "C–B–N": [120]}, "centre's_charge_e": {"intrinsic": 0.37, "Bader": 2.08}, "dipole_moment_D": 1.19, "highest_filled_level_eV": -8.09, "orbital_gap_eV": 7.84, "zero_point_energy_kJ_per_mol": 275.5, "entropy_at_298_K_J_per_mol_K": 307, "strongest_harmonic_infrared_bands_[cm⁻¹,km/mol]": [[553, 159], [1350, 119], [1372, 152], [1639, 137], [3112, 68]], "atoms_Å": "B 0.000 0.000 0.000; C 0.583 -1.411 -0.394; H 1.460 -1.649 0.217; H -0.146 -2.200 -0.185; H 0.875 -1.498 -1.443; C -0.467 0.298 1.476; H -0.856 1.308 1.628; H 0.360 0.151 2.178; H -1.245 -0.408 1.784; N -0.104 1.000 -0.973; H -0.469 1.917 -0.781; H 0.179 0.869 -1.928"}}, {"species": "propene", "name": "propene", "formula": "C3H6", "smiles": "C=CC", "spin": "singlet"}], "run_times": ["search over shapes, conformers and spins, with the learned potential OrbMol-v2, 3 runs (9 to 21 atoms): 18 to 114 s each on 4 vCPUs (AMD EPYC).", "PBE0-D3(BJ) relaxations and vibrations, in the DFT code (21 atoms): 124 s on 8 vCPUs (AMD EPYC).", "single points in four functionals, with PBE0's charges and bond orders, in the DFT code, 2 runs (21 atoms): 86 to 96 s each on 8 vCPUs (AMD EPYC).", "PBE0-D3(BJ) relaxations and vibrations, in the DFT code, 2 runs (9 to 12 atoms): 12 to 64 s each on 4 vCPUs (AMD EPYC).", "single points in four functionals, with PBE0's charges and bond orders, in the DFT code, 2 runs (9 to 12 atoms): 27 to 62 s each on 4 vCPUs (AMD EPYC).", "CCSD(T) in a triple-zeta basis, and MP2 in a quadruple-zeta one, in the DFT code, 2 runs (21 atoms): 284 to 421 s each on 16 vCPUs (AMD EPYC, Intel Xeon).", "CCSD(T) in a triple-zeta basis, and MP2 in a quadruple-zeta one, in the DFT code, 2 runs (9 to 12 atoms): 7 to 28 s each on 8 vCPUs (AMD EPYC).", "search for the saddle point, with the learned potential OrbMol-v2 (21 atoms): 323 s on 4 vCPUs (AMD EPYC).", "PBE0-D3(BJ) saddle search and vibrations, in the DFT code (21 atoms): 74 s on 8 vCPUs (AMD EPYC)."]}